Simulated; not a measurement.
{"property": "formation energy and charge levels of a defect in a 2D semiconductor or insulator", "host": "monolayer WS₂ (2H)", "formula": "WS2", "defect": "P on a site of S beside a vacancy on a site of S in the same plane of atoms", "symbol": "P_S–v_S", "series": ["Atoms on a site of S, beside a vacancy on a site of S in the same plane of atoms, in monolayer WS₂, with what is put in changing", "Monolayers with P on the site of an anion beside a vacancy on the site of an anion in the same plane of atoms, with the host changing"], "method": "Plane-wave PAW DFT in our DFT code, on a free-standing monolayer that repeats only in its plane, with no symmetry and no vibrations. r²SCAN+rVV10 made 60 rough relaxations in a cell of 48 sites at one k-point, from different sites, remade bonds, random moves and net spins, and from the lowest neutral shapes among 120 relaxations in the learned potential PET-MAD and in another. r²SCAN+rVV10 relaxed the lowest few at each charge in the main cell of 108 sites at Γ, and HSE06, which has no dispersion here, relaxed the lowest few of those, and each charge's shape at the next. r²SCAN+rVV10 also tried HSE06's lowest. rev-vdW-DF2 relaxed only r²SCAN+rVV10's lowest, or failing that HSE06's. Each of these three functionals has its own lattice, which is held. Forces were brought under 0.025 eV/Å. The charges from −2 to +2 were tried. The screened hybrid is a single point on HSE06's structure. It is r²SCAN with a share of exact exchange that follows the sheet's calculated screening, from 7% at short range to 100% at long range. Spin–orbit coupling is only in the values that name it, which are single points with any moment along the normal. Each listed charge's lowest state in the main cell was tested by our DFT code's search for lower electronic states. A charged cell is corrected to a lone defect by our own form of the dielectric-slab correction (after Komsa and others, Phys. Rev. X 4, 031044), with r²SCAN+rVV10's static polarisabilities and the far atoms' potentials.", "lab_check_and_known_error": "This kind missed its lab check for levels, sites and ionisation energies, and passed it for the type of doping. The levels were measured by tunnelling in Mo and W dichalcogenides on substrates, while these sheets are free, and are themselves uncertain by 0.1 to 0.35 eV. With spin–orbit shifts added, HSE06's one-electron levels missed 21 measured depths by 0.30 eV on average (14% of the gap, against a mark of 10%), mostly by being shallower, and ordered 87% of clearly different pairs rightly. Its charge transition levels missed 12 by 0.29 eV (15%), the screened hybrid's by 0.27 (14%), and both ordered only 55% rightly. HSE06 had the measured type of doping in 24 of 26 cases, and the site, shape or spin in 10 of 14, some of them measured on thicker crystals, and two hosts' ionisation energies missed by 3% on average. Before doubtful measurements were set aside those were 25 of 29, 10 of 15 and, for three hosts, 6%. No formation energy was checked against a measurement. In r²SCAN+rVV10, and mostly in Mo and W dichalcogenides, a cell about twice as large moved formation energies and levels by 0.02 eV on average (under 1% of the mean energy or gap), though a shallow carrier's can move by 0.2. In that functional VASP repeated 49 formation energies to 0.02 eV on average (0.7% of their mean size), and 99 levels to under 0.01 eV (0.3% of the gap). In 59 cases from across this kind, a search with three times the starts found an HSE06 state that was over 0.1 eV lower (4% of a typical gap) at 10 of 195 charges, by up to 0.85 eV, though at none in a Mo or W dichalcogenide.", "definitions": "A defect counts as named while its guests stay near their sites and no other atom leaves its own by most of a bond. Other defects of the same atoms, such as swaps, weren't searched in full. Charge transition levels are thermodynamic, between the lowest shapes and spins found at each charge, and include the weakly screened energy of charging a sheet in vacuum. Of the band gaps, only the screened hybrid's and G₀W₀'s have that energy too, so a level just beyond another method's edge (a negative depth) can be inside a free sheet's gap. The screened hybrid's depths can be a few tenths of an eV too large, as its gap is mostly wider than G₀W₀'s and lacks spin–orbit coupling. A substrate or a dielectric would narrow the gap, and make donors and acceptors shallower. A carrier spreads over the cell if its mean weight on the outer half of the atoms is over 60% of that on all. A charge that is only such a carrier isn't counted, and a method that doesn't hold a charge has no value for its levels. A defect that is positive at mid-gap acts as a donor, and one that is negative as an acceptor, while a neutral one may still be a deep trap. There two charges are given where a level lies within 0.1 eV, and a neutral defect's spread carrier counts as given up. The screening length is 2π times the in-plane polarisability. One-electron levels are Kohn–Sham eigenvalues above that method's valence band, aligned by the far atoms with no charge correction. They're among the ten bands on either side of the last filled one, less those that spread over the cell. Without spin or spin–orbit coupling each holds two electrons. HSE06's solid reservoirs have r²SCAN+rVV10's cells, which are scaled to its own minimum unless they hold layers, chains or molecules. In a limit that is rich in one of the host's elements, the monolayer sets the other's, and no further compound is considered. A method in which the monolayer is unstable against its elements has no such limits. Heights count from the bent sheet, and nearest atoms are in Å from the defect's middle, with z along the normal. Moments are Hirshfeld's. A small v is a vacancy.", "notes": ["At the charge +2, r²SCAN+rVV10 didn't hold a further hole at the defect.", "In HSE06 the level to the charge -2 lies well inside the conduction band, and isn't listed.", "In the screened hybrid the charge +1 is stable over less than 0.15 eV, which is within the method's error."], "host_values": {"lattice_constants_Å": {"HSE06": [3.159], "r²SCAN+rVV10": [3.17], "rev-vdW-DF2": [3.173]}, "bonds_in_HSE06_Å": {"W–S": [2.4]}, "band_gap_eV": {"HSE06": 2.36, "screened hybrid": 2.93, "r²SCAN+rVV10": 1.97, "rev-vdW-DF2": 1.86, "r²SCAN+rVV10 with spin–orbit coupling": 1.71, "G₀W₀ from r²SCAN, on HSE06's structure": 2.7}, "valence_band_from_the_vacuum_eV": {"HSE06": -6.11, "screened hybrid": -6.43, "r²SCAN+rVV10": -5.95, "rev-vdW-DF2": -5.93, "r²SCAN+rVV10 with spin–orbit coupling": -5.72}, "static_screening_length_in_r²SCAN+rVV10_Å": 37.7, "formation_energy_eV_per_formula_unit": {"HSE06": -2.74, "r²SCAN+rVV10": -2.55, "rev-vdW-DF2": -2.49}}, "formation_energy_when_neutral_eV": {"from black P and α-S": {"HSE06": 5.12, "r²SCAN+rVV10": 5.12, "rev-vdW-DF2": 4.9}, "on the two limits": "They are lower bounds, since a guest's own compounds with the host's elements may form first, which can raise them by several eV.", "W-rich, with P from black P": {"HSE06": 2.38, "r²SCAN+rVV10": 2.57, "rev-vdW-DF2": 2.41}, "S-rich, with P from black P": {"HSE06": 5.12, "r²SCAN+rVV10": 5.12, "rev-vdW-DF2": 4.9}}, "energy_to_part_it_into_its_two_neutral_defects_eV": {"HSE06": 0.13, "r²SCAN+rVV10": 0.12, "rev-vdW-DF2": 0.13}, "charge_with_the_Fermi_level_at_mid_gap": {"HSE06": "-1", "screened hybrid": "-1", "r²SCAN+rVV10": "-1", "rev-vdW-DF2": "-1"}, "charges_stable_within_the_gap": {"HSE06": [0, -1], "screened hybrid": [1, 0, -1]}, "charge_transition_levels": [{"transition": "(+1/0)", "from_the_vacuum_eV": {"HSE06": -6.37, "screened hybrid": -6.36, "r²SCAN+rVV10": -6.22, "rev-vdW-DF2": -6.22}, "above_the_valence_band_eV": {"HSE06": -0.25, "screened hybrid": 0.07, "r²SCAN+rVV10": -0.26, "rev-vdW-DF2": -0.29}, "below_the_conduction_band_eV": {"HSE06": 2.61, "screened hybrid": 2.85, "r²SCAN+rVV10": 2.24, "rev-vdW-DF2": 2.15}}, {"transition": "(0/-1)", "from_the_vacuum_eV": {"HSE06": -5.38, "screened hybrid": -5.37, "r²SCAN+rVV10": -5.32, "rev-vdW-DF2": -5.37, "r²SCAN+rVV10 with spin–orbit coupling": -5.26}, "above_the_valence_band_eV": {"HSE06": 0.74, "screened hybrid": 1.06, "r²SCAN+rVV10": 0.63, "rev-vdW-DF2": 0.56, "r²SCAN+rVV10 with spin–orbit coupling": 0.46}, "below_the_conduction_band_eV": {"HSE06": 1.63, "screened hybrid": 1.87, "r²SCAN+rVV10": 1.34, "rev-vdW-DF2": 1.3, "r²SCAN+rVV10 with spin–orbit coupling": 1.25}}], "agreement_of_the_methods": "HSE06, r²SCAN+rVV10 and rev-vdW-DF2 agree on the sign of the formation energy from the elements, and span 0.22 eV, or 4% of the largest. HSE06, screened hybrid, r²SCAN+rVV10 and rev-vdW-DF2 agree on its charge at mid-gap. From the vacuum, the 4 functionals' (+1/0) levels span 0.15 eV, or 6% of HSE06's gap. From the vacuum, the 4 functionals' (0/-1) levels span 0.06 eV, or 3% of HSE06's gap.", "states": [{"charge": 1, "method": "HSE06", "net_spin_μB": 0, "structure": "One P lies 0.12 Å sideways from a site of S, with 3 W at 2.38 (×2) and 2.43 Å. A site of S is empty, and around it W–W is 2.99 (×2) and 3.04 Å, against 3.16 Å in the perfect sheet. The two sites are 3.15 Å apart, in one plane of atoms.", "Bader_charges_e": ["P -0.53"], "one_electron_levels_in_the_gap_eV": {"HSE06": ["0.30: empty, 58% on W, 30% on S, 12% on P", "1.92: empty, 68% on W, 30% on S", "2.06: empty, 67% on W, 30% on S"]}, "charge_correction_eV": 0.75, "nearest_atoms": ["P 0.76 -1.31 1.50", "W -0.76 -0.37 -0.07", "W 0.86 -3.24 0.02", "W 2.35 -0.49 -0.07", "W 0.76 2.19 -0.13", "W -2.28 2.20 -0.13", "S 2.30 1.33 1.49", "S -3.82 1.33 1.49", "S 0.77 3.97 1.48", "S -2.29 3.97 1.47", "S -2.31 -1.35 1.50", "S 0.78 -1.42 -1.60", "S 3.95 -1.40 1.52", "S -0.76 -4.13 1.55", "S 2.42 -4.16 1.56", "S -0.76 1.33 -1.73"]}, {"charge": 0, "method": "HSE06", "net_spin_μB": 1, "structure": "One P lies 0.12 Å sideways from a site of S, with 3 W at 2.40 (×2) and 2.44 Å. A site of S is empty, and around it W–W is 3.00 (×2) and 3.03 Å, against 3.16 Å in the perfect sheet. The two sites are 3.15 Å apart, in one plane of atoms.", "largest_moments_μB": ["P 0.22", "W 0.19", "W 0.14", "W 0.09", "W 0.05"], "Bader_charges_e": ["P -0.54"], "one_electron_levels_in_the_gap_eV": {"HSE06": ["1.95: up, empty, 68% on W, 30% on S", "2.07: up, empty, 67% on W, 30% on S", "0.56: down, empty, 53% on W, 27% on S, 19% on P", "2.03: down, empty, 68% on W, 31% on S", "2.15: down, empty, 66% on W, 30% on S"], "r²SCAN+rVV10 with spin–orbit coupling": ["0.13: empty", "1.32: empty", "1.36: empty", "1.55: empty", "1.58: empty"]}, "nearest_atoms": ["P 0.76 -1.31 1.50", "W -0.76 -0.39 -0.09", "W 0.84 -3.23 0.00", "W 2.36 -0.49 -0.08", "W -2.28 2.19 -0.13", "W 0.76 2.19 -0.13", "S 2.30 1.32 1.49", "S -3.82 1.32 1.49", "S 0.77 3.97 1.48", "S -2.30 -1.34 1.49", "S -2.29 3.97 1.48", "S 0.79 -1.42 -1.61", "S 3.94 -1.40 1.52", "S -0.76 -4.13 1.55", "S 2.41 -4.14 1.55", "S -0.76 1.33 -1.74"]}, {"charge": -1, "method": "HSE06", "net_spin_μB": 0, "structure": "One P lies 0.12 Å sideways from a site of S, with 3 W at 2.42 (×2) and 2.46 Å. A site of S is empty, and around it W–W is 3.01 and 3.03 (×2) Å, against 3.16 Å in the perfect sheet. The two sites are 3.16 Å apart, in one plane of atoms.", "Bader_charges_e": ["P -0.57"], "one_electron_levels_in_the_gap_eV": {"HSE06": ["0.19: filled, 58% on W, 29% on S, 13% on P", "2.15: empty, 69% on W, 30% on S", "2.21: empty, 66% on W, 31% on S"], "r²SCAN+rVV10 with spin–orbit coupling": ["1.43 (×2): empty", "1.63 (×2): empty"]}, "charge_correction_eV": 0.8, "nearest_atoms": ["P 0.76 -1.32 1.55", "W 0.80 -3.21 -0.03", "W -2.26 2.19 -0.12", "W -0.75 -0.44 -0.12", "W 0.75 2.19 -0.12", "W 2.36 -0.48 -0.08", "S 2.30 1.31 1.48", "S -2.29 -1.34 1.48", "S -3.81 1.31 1.49", "S -2.28 3.97 1.49", "S 0.77 3.97 1.49", "S 3.92 -1.39 1.51", "S 2.38 -4.12 1.54", "S -0.76 -4.12 1.54", "S 0.79 -1.42 -1.64", "S -0.75 1.32 -1.73"]}], "run_times": ["r²SCAN+rVV10 single point in our DFT code (48 atoms): 13 s on 4 vCPUs (AMD EPYC).", "r²SCAN+rVV10 rough relaxations of the search, up to eight in turn, in our DFT code, 14 runs (47 atoms): 23 to 1,493 s each on 4 vCPUs (AMD EPYC, Intel Xeon).", "relaxations with a learned potential, and not DFT (47 atoms): 6 s on one shared H100.", "relaxations with the learned potential PET-MAD, and not DFT (47 atoms): 160 s on 16 vCPUs (AMD EPYC).", "r²SCAN+rVV10 single point in our DFT code, 6 runs (107 to 108 atoms): 21 to 144 s each on 16 vCPUs (AMD EPYC, Intel Xeon).", "r²SCAN+rVV10 relaxation in our DFT code, 5 runs (107 atoms): 50 to 156 s each on 16 vCPUs (AMD EPYC, AMD EPYC 9755).", "HSE06 single point in our DFT code (108 atoms): 15 s on one H200.", "HSE06 relaxation in our DFT code, 4 runs (107 atoms): 14 to 25 s each on one H100.", "HSE06 search for a lower electronic state in our DFT code, 4 runs (107 atoms): 32 to 76 s each on one H100.", "r²SCAN+rVV10 search for a lower electronic state in our DFT code, 4 runs (107 atoms): 158 to 491 s each on 16 vCPUs (AMD EPYC, Intel Xeon).", "screened hybrid single point in our DFT code (108 atoms): 20 s on one H200.", "screened hybrid single point with a search for a lower electronic state in our DFT code, 4 runs (107 atoms): 32 to 106 s each on one H100.", "rev-vdW-DF2 single point in our DFT code (108 atoms): 19 s on 16 vCPUs (AMD EPYC).", "rev-vdW-DF2 relaxation with a search for a lower electronic state in our DFT code, 4 runs (107 atoms): 66 to 230 s each on 16 vCPUs (AMD EPYC, Intel Xeon).", "r²SCAN+rVV10 spin–orbit single point in our DFT code (108 atoms): 9 s on one H200.", "r²SCAN+rVV10 spin–orbit single point with a search for a lower electronic state in our DFT code, 4 runs (107 atoms): 18 to 33 s each on one H100."]}